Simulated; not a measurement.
{"formula": "V(BF4)F", "space_group": "C2/c", "property": "Bader charges", "method": {"name": "r²SCAN+U (U = 1 eV on V), with Bader's analysis of the density", "program": "our DFT code", "known_error": "In our tests on over 100 crystals, our DFT code's and VASP's mean charges of an element differed by 0.01 e in the median, and by about 0.3 e at most, in perchlorates, where our DFT code's match a calculation with all the electrons."}, "notes": ["A Bader charge is not an oxidation state: in a salt it's usually smaller, and in an alloy it also counts how the atoms share the space.", "Our own script averages the atoms' charges, and gives any maximum of the density on a bond between two like atoms of a non-metal or metalloid to those atoms.", "The remaining notes are on the crystal's structure and ground state.", "In our tests on five chlorides and bromides, the gap in r²SCAN with a U was up to 1.5 eV too narrow. We have tested no fluoride, whose gap may be several eV too narrow.", "r²SCAN+U can choose the wrong magnetic order, or give one to a crystal that really has none."], "caution": "The crystal's structure or ground state is in some doubt; see the notes after the results.", "structure": {"cell": {"a": 7.015, "b": 7.951, "c": 7.423, "beta": 117.48}, "sites": [["V", "4a", 0, 0, 0], ["B", "4e", 0, 0.3422, 0.25], ["F", "4e", 0, 0.9057, 0.25], ["F", "8f", 0.0793, 0.2409, 0.1451], ["F", "8f", 0.1653, 0.4437, 0.3891]], "relaxed_in": "r²SCAN+U (U = 1 eV on V)", "starting_structure": "a calculated one from the Alexandria database"}, "values": {"mean_charges_e": {"V": 1.66, "B": 2.53, "F": -0.84}, "mean_basin_volumes_Å3": {"V": 10.8, "B": 1.0, "F": 15.3}}, "ground_state": {"method": "r²SCAN+U", "program": "our DFT code", "energy_above_hull_meV_per_atom": 26, "magnetic_order": "antiferromagnetic"}, "notes_on_the_results": {"notes": ["The basins leave out 4% of the cell, where the density is under 0.001 electrons per bohr³.", "The remaining notes are on the crystal's structure and ground state.", "In rougher runs, whose k-points may differ, another magnetic order has nearly the lowest one's energy, and a gap in r²SCAN+U that is about 0.4 eV narrower."]}, "run_times": {"this_property": ["Our DFT code, r²SCAN+U single point with Bader charges (14 atoms, 243 k-points, spin-polarised): 62 s on 16 vCPUs (AMD EPYC)."]}}